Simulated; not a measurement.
{"formula": "Ba3Lu2O5F2", "space_group": "I4/mmm", "property": "Bader charges", "method": {"name": "r²SCAN, with Bader's analysis of the density", "program": "our DFT code", "known_error": "In our tests on over 100 crystals, our DFT code's and VASP's mean charges of an element differed by 0.01 e in the median, and by about 0.3 e at most, in perchlorates, where our DFT code's match a calculation with all the electrons."}, "notes": ["A Bader charge is not an oxidation state: in a salt it's usually smaller, and in an alloy it also counts how the atoms share the space.", "Our own script averages the atoms' charges, and gives any maximum of the density on a bond between two like atoms of a non-metal or metalloid to those atoms.", "The remaining notes are on the crystal's structure and ground state.", "The gap in r²SCAN is typically 20 to 30% too narrow, by our tests."], "values": {"mean_charges_e": {"Ba": 1.57, "Lu": 2.14, "O": -1.45, "F": -0.88}, "mean_basin_volumes_Å3": {"Ba": 25.3, "Lu": 11.6, "O": 14.9, "F": 17.2}}, "structure": {"cell": {"a": 4.319, "c": 22.347}, "sites": [["Ba", "2a", 0, 0, 0], ["Ba", "4e", 0, 0, 0.1762], ["Lu", "4e", 0, 0, 0.4061], ["O", "2b", 0, 0, 0.5], ["O", "8g", 0, 0.5, 0.1055], ["F", "4e", 0, 0, 0.2966]], "relaxed_in": "r²SCAN", "starting_structure": "a calculated one, made by putting other elements into a structure from the Materials Project or the Crystallography Open Database and relaxing it with the learned potential PET-OMat"}, "ground_state": {"method": "r²SCAN", "program": "our DFT code", "energy_above_hull_meV_per_atom": 1, "magnetic_order": "none"}, "run_times": {"this_property": ["Our DFT code, r²SCAN single point with Bader charges (12 atoms, 243 k-points): 25 s on 4 vCPUs (Intel Xeon)."]}}